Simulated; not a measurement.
{"formula": "Ga4Sb3As", "space_group": "I-42m", "property": "point defect", "of": {"defect": "Sb on As's site"}, "method": {"name": "HSE06 supercell at one k-point, with the atoms held where r²SCAN+rVV10 left them after a search in PBEsol, and corrected for its size", "program": "VASP 6.6.1, with our DFT code for the band gap and the permittivities, and pydefect 0.10.1 for the correction", "known_error": "This sort of defect wasn't checked systematically, but donors' levels deeper than 0.1 eV were 0.3 eV from measured ones on average, and anion vacancies' 0.5 eV."}, "notes": ["Charges from +2 to −2 were calculated, in a supercell of 48 atoms whose images lie 11.2 Å apart. There, at one mean-value k-point, away from Γ, VASP relaxed 13 defect structures with PBEsol, and then, with r²SCAN+rVV10, the best at each charge that the defect held. A relaxation stops, often at its first step in the second functional, once it is predicted to gain under 4 meV more in the first or 8 meV in the second, and that gain is counted. One that runs out of steps may have up to 50 meV left. The size correction (after Kumagai and Oba) uses a static permittivity of 14.6, from our DFT code's perturbation theory with r²SCAN. That functional gives this crystal a direct gap of only 0.52 eV, so the permittivity is a rough one, from a coarse k-mesh that avoids the points of high symmetry.", "An electron that might trap itself beside it wasn't sought. Only the nearest neighbours are listed, so longer bonds may be left out.", "The remaining notes are on the crystal's structure and ground state.", "Without spin–orbit coupling, a narrow gap in r²SCAN+rVV10 of a compound of Sb, Te, Hg or Tl can be too wide as well as too narrow.", "With spin–orbit coupling a gap in r²SCAN+rVV10 is usually too narrow, so it needn't be nearer the real one than the gap without."], "values": {"host_band_gap_eV": 0.87, "stable_charges": [0], "transition_levels": []}, "structure": {"cell": {"a": 5.991, "c": 11.97}, "sites": [["Ga", "8i", 0.2371, 0.2371, 0.3794], ["Sb", "2a", 0, 0, 0], ["Sb", "4d", 0, 0.5, 0.25], ["As", "2b", 0, 0, 0.5]], "relaxed_in": "r²SCAN+rVV10", "starting_structure": "a calculated one from the Open Quantum Materials Database"}, "ground_state": {"method": "r²SCAN+rVV10", "program": "our DFT code", "energy_above_hull_meV_per_atom": 15, "magnetic_order": "none"}, "notes_on_the_results": {"notes": ["VASP then ran HSE06 on one of the defect's structures and on the perfect cell, with the atoms held. Those are the states that were stable in r²SCAN or might become so, and the hybrid hasn't tested any other charge. The valence-band top is the perfect cell's highest level, moved by r²SCAN's step from its k-point to the true top, and the gap of 0.9 eV is HSE06's by our DFT code. These values leave out spin–orbit coupling, which narrows the ground state's gap by 0.19 eV.", "The defect is neutral at every Fermi level, with no level found in the gap. No positive state was found to be stable in the gap. No negative state was found to be stable in the gap.", "Counting from the valence-band top, the study from r²SCAN+rVV10's energies, in the same gap, has no level in the gap.", "At a charge of 0, it has 4 Ga at 2.61 Å, where As had 4 Ga at 2.47 Å."]}, "run_times": {"this_property": ["Our DFT code, r²SCAN single point, 2 runs (8 atoms): 8 s (75 k-points) and 8 s (200 k-points) on 4 vCPUs (Intel Xeon 6975P-C).", "Our DFT code, r²SCAN single point with band energies, 3 runs (8 atoms): from 7 s (147 k-points, bands at 3 k-points) to 19 s (147 k-points, bands at 70 k-points) on 4 vCPUs, summing to 34 s.", "Our DFT code, HSE06 single point with band energies (8 atoms, 75 k-points, bands at 1 k-point): 43 s on 16 vCPUs (AMD EPYC).", "Our DFT code, r²SCAN DFPT permittivity and Born charges with their ground state (8 atoms, 75 k-points): 12 min on 4 vCPUs (AMD EPYC).", "Our DFT code, r²SCAN DFPT Γ-point phonons with their ground state (8 atoms, 75 k-points): 5.8 min on 16 vCPUs (AMD EPYC).", "pydefect, finite-size charge corrections, 12 runs: 2 s each on 4 vCPUs (AMD EPYC), summing to 24 s.", "Its runs, timed or not, include those on the perfect crystal, and the semilocal search for the defect's structures."]}}